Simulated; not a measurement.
{"reaction": "Nb(NtBu)(NH2)3 → Nb(NtBu)(NH2)2 + NH2", "what": "Loss of NH2 from triamido(tert-butylimido)niobium as a radical, in the gas", "ligands": {"NtBu": "tert-butylimido", "NH2": "amido"}, "about": "Each species is calculated as one uncharged molecule in vacuum, in its lowest form found, whatever its form in a real solid, liquid or vapour. Molecules are chosen to fill series, and some have never been made.", "series": ["Loss of NH2 from M(NtBu)(NH2)3 as a radical, in the gas", "Loss of X from Nb(NtBu)X3 as a radical, in the gas"], "method": {"program": "The DFT code, in Gaussian basis sets, with all electrons and scalar relativity (X2C).", "structures": "Shapes, conformers and spins were searched with the learned potential OrbMol-v2. The lowest few of each spin were then relaxed in PBE0-D3(BJ), which also gave the harmonic vibrations. That used x2c-TZVPPall on C and H, and the energies' basis on other atoms.", "energies": "Single points on those structures, each with a search for lower electronic states, in x2c-TZVPPall (quadruple zeta from K on) with added diffuse functions, and with no counterpoise correction. Open shells are unrestricted, and so is a singlet where that lowers it. Each species has the spin that is lowest in ωB97M-V, which is the main method. ωB97M(2) is a double hybrid. Its second-order term can fail badly for a partly filled d shell, above all in the first row.", "CCSD(T)": "On restricted Hartree–Fock orbitals, in x2c-TZVPPall, plus MP2's change on going to x2c-QZVPPall with added diffuse functions. Hf to Hg instead have cc-pwCVTZ-PP and cc-pwCVQZ-PP, with core potentials. The valence is correlated, with any shells just under it, and the rest is frozen. It isn't extrapolated to a complete basis.", "thermal_terms": "An ideal gas at 1 bar, of rigid rotors with PBE0-D3(BJ)'s unscaled harmonic vibrations. The entropy of modes under about 100 cm⁻¹ is damped by Grimme's formula. Only one conformer counts, so entropies and free energies of floppy molecules are rough. All the methods share these terms, and the spin–orbit shift.", "charges_and_bond_orders": "Intrinsic charges and spin populations come from the DFT code's own form of intrinsic atomic orbitals, and bond orders are Wiberg–Mayer indices in similar orbitals.", "spin_orbit_coupling": "Its shift is that of self-consistent two-component PBE0, in a triple-zeta basis with spin–orbit core potentials on heavy atoms. A light degenerate radical has its first-order lowering instead, and a free F, Cl or Br atom has its hydride's shift plus that lowering (an atom's from the DFT code's built-in PBE atom)."}, "check_against_measurements": "This reaction counts as unchecked, as the check had too few cases like it. On 30 measured transition metals' bond enthalpies (nearly all to F, Cl or methyl, and none of them to Zr or Hf), ωB97M-V is off by a mean of 18 kJ/mol (4.8%), and passes the marks that were set beforehand.", "check_of_the_search": "Of 139 random reactions that were searched again, with 2.5 times the effort and other random starts, 0 of 263 species and 2 of 32 saddles came out over 4 kJ/mol lower. The largest fall in a barrier was 41 kJ/mol (13%). The reaction enthalpies moved by a mean of 0.1 kJ/mol (0.04%). That leaves out 1 whose repeat hadn't ended.", "products_less_reactants": {"enthalpy_at_298_K_kJ_per_mol": {"ωB97M-V": 391.8, "PBE0-D3(BJ)": 385.1, "r²SCAN-D4": 380.2, "ωB97M(2)": 396.1, "CCSD(T)": 389.8}, "agreement": "The 5 values agree on its sign. They span 16 kJ/mol, or 4% of ωB97M-V's.", "its_parts_kJ_per_mol": {"ωB97M-V electronic energy": 404.0, "spin–orbit shift": -0.1, "PBE0-D3(BJ) zero-point energy": -16.1, "heating to 298 K": 4.0}, "PBE0-D3(BJ)_entropy_at_298_K_J_per_mol_K": 172, "ωB97M-V_Gibbs_energy_at_1_bar_kJ_per_mol": {"298 K": 341, "500 K": 306, "700 K": 273}, "D3(BJ)_dispersion's_part_of_PBE0's_value_kJ_per_mol": 8.8}, "the_broken_bond_in_PBE0-D3(BJ)": {"ligand": "NH2", "distances_Å": {"Nb–N": 1.997}, "bond_order": 0.96, "relaxed_force_constant_N_per_m": 311, "ligand's_intrinsic_charge_e": -0.36, "ligand's_Bader_charge_e": -0.56, "electronic_energy_to_part_the_unrelaxed_fragments_kJ_per_mol": 425, "their_relaxation_afterwards_kJ_per_mol": {"the rest": -25, "the ligand": -3}}, "ceilings_on_the_rate": {"method": "A rough ceiling, as no path was searched: the equilibrium constant, times the rate at which the two products would rejoin if every collision of hard spheres 5 Å across did so, and at most kT/h. A barrier to rejoining, a change of spin or the need to line up makes the real rate lower, perhaps by powers of ten. It's the forward rate alone, in the high-pressure limit, so a small molecule at a reactor's pressure can be far slower, and a surface far faster. The rates aren't checked against measurements, and an error of 10 kJ/mol changes one 8-fold at 300 °C. The methods share their entropies, whose error can be tenfold too, and isn't in the spread.", "200 °C": {"log10_of_the_rate_per_s": {"ωB97M-V": -24.3, "PBE0-D3(BJ)": -23.6, "r²SCAN-D4": -23.0, "ωB97M(2)": -24.8, "CCSD(T)": -24.1}, "spread_across_methods_in_powers_of_ten": 1.8, "in_ωB97M-V": {"set_by": "the products' parting", "ΔH_kJ_per_mol": 390, "log10_of_the_prefactor_of_exp(−ΔH/RT)_per_s": 18.8}}, "300 °C": {"log10_of_the_rate_per_s": {"ωB97M-V": -16.9, "PBE0-D3(BJ)": -16.2, "r²SCAN-D4": -15.8, "ωB97M(2)": -17.2, "CCSD(T)": -16.7}, "spread_across_methods_in_powers_of_ten": 1.4, "in_ωB97M-V": {"set_by": "the products' parting", "ΔH_kJ_per_mol": 389, "log10_of_the_prefactor_of_exp(−ΔH/RT)_per_s": 18.6}}, "400 °C": {"log10_of_the_rate_per_s": {"ωB97M-V": -11.6, "PBE0-D3(BJ)": -11.1, "r²SCAN-D4": -10.7, "ωB97M(2)": -12.0, "CCSD(T)": -11.5}, "spread_across_methods_in_powers_of_ten": 1.2, "in_ωB97M-V": {"set_by": "the products' parting", "ΔH_kJ_per_mol": 388, "log10_of_the_prefactor_of_exp(−ΔH/RT)_per_s": 18.5}}}, "species": [{"species": "Nb(NtBu)(NH2)3", "name": "triamido(tert-butylimido)niobium", "formula": "C4H15N4Nb", "spin": "singlet", "starts_relaxed": {"by the learned potential": 40, "by DFT, until clearly higher": 3}, "in_PBE0-D3(BJ)": {"bonds_to_the_centre": [{"ligand": "NtBu", "count": 1, "distances_Å": {"Nb–N": 1.743}, "bond_order": 2.12, "relaxed_force_constant_N_per_m": 695, "ligand's_intrinsic_charge_e": -0.35}, {"ligand": "NH2", "count": 3, "distances_Å": {"Nb–N": 1.997}, "bond_order": 0.96, "relaxed_force_constant_N_per_m": 311, "ligand's_intrinsic_charge_e": -0.36}], "angles_degrees": {"N–Nb–N": [107, 112]}, "centre's_charge_e": {"intrinsic": 1.44, "Bader": 2.47}, "dipole_moment_D": 0.72, "highest_filled_level_eV": -6.55, "orbital_gap_eV": 6.13, "zero_point_energy_kJ_per_mol": 527.7, "entropy_at_298_K_J_per_mol_K": 489, "strongest_harmonic_infrared_bands_[cm⁻¹,km/mol]": [[429, 318], [649, 97], [663, 342], [1330, 372], [1540, 115]], "atoms_Å": "Nb 0.000 0.000 0.000; C 2.357 -3.164 0.031; C 2.612 -1.745 -0.473; C 3.772 -1.117 0.297; C 2.927 -1.769 -1.967; N 1.433 -0.957 -0.259; H 1.514 -3.609 -0.501; H 3.237 -3.793 -0.124; H 2.123 -3.151 1.097; H 3.952 -0.100 -0.054; H 3.542 -1.078 1.363; H 4.687 -1.699 0.159; H 2.097 -2.209 -2.522; H 3.088 -0.755 -2.336; H 3.826 -2.358 -2.163; N -0.579 0.679 -1.787; H -1.166 1.491 -1.918; H -0.211 0.390 -2.679; N 0.508 1.488 1.232; H 1.445 1.730 1.515; H -0.153 2.002 1.798; N -1.367 -1.206 0.816; H -2.362 -1.031 0.787; H -1.205 -2.139 1.160"}}, {"species": "Nb(NtBu)(NH2)2", "name": "diamido(tert-butylimido)niobium", "formula": "C4H13N3Nb", "spin": "doublet", "⟨S²⟩_in_ωB97M-V": 0.755, "starts_relaxed": {"by the learned potential": 32, "by DFT, until clearly higher": 2}, "in_PBE0-D3(BJ)": {"bonds_to_the_centre": [{"ligand": "NtBu", "count": 1, "distances_Å": {"Nb–N": 1.746}, "bond_order": 2.12, "relaxed_force_constant_N_per_m": 702, "ligand's_intrinsic_charge_e": -0.37}, {"ligand": "NH2", "count": 2, "distances_Å": {"Nb–N": 2.0}, "bond_order": 1.0, "relaxed_force_constant_N_per_m": 300, "ligand's_intrinsic_charge_e": -0.36}], "angles_degrees": {"N–Nb–N": [113, 133]}, "centre's_charge_e": {"intrinsic": 1.1, "Bader": 1.97}, "centre's_intrinsic_spin_population": 1.13, "dipole_moment_D": 1.42, "highest_filled_level_eV": -4.98, "orbital_gap_eV": 3.61, "zero_point_energy_kJ_per_mol": 461.1, "entropy_at_298_K_J_per_mol_K": 467, "strongest_harmonic_infrared_bands_[cm⁻¹,km/mol]": [[533, 176], [632, 100], [671, 177], [1315, 376], [3131, 145]], "atoms_Å": "Nb 0.000 0.000 0.000; C 0.634 3.776 -0.962; C -0.534 2.852 -1.303; C -1.833 3.423 -0.738; C -0.649 2.695 -2.818; N -0.305 1.560 -0.722; H 0.484 4.769 -1.392; H 0.731 3.877 0.121; H 1.566 3.365 -1.353; H -2.671 2.766 -0.975; H -2.034 4.411 -1.159; H -1.766 3.514 0.347; H 0.268 2.266 -3.225; H -1.478 2.031 -3.069; H -0.821 3.663 -3.293; N -1.508 -1.291 -0.239; H -2.378 -1.107 -0.718; H -1.532 -2.243 0.104; N 1.773 -0.116 0.918; H 2.144 -0.922 1.403; H 2.452 0.629 0.981"}}, {"species": "NH2", "name": "aminyl radical", "formula": "H2N", "smiles": "[NH2]", "spin": "doublet", "⟨S²⟩_in_ωB97M-V": 0.753}], "run_times": ["search over shapes, conformers and spins, with the learned potential OrbMol-v2, 3 runs (3 to 24 atoms): 13 to 293 s each on 4 vCPUs (AMD EPYC, Intel Xeon).", "PBE0-D3(BJ) relaxations and vibrations, in the DFT code, 2 runs (21 to 24 atoms): 759 to 1,074 s each on 8 vCPUs (AMD EPYC).", "single points in four functionals, with PBE0's charges and bond orders, in the DFT code, 2 runs (21 to 24 atoms): 232 to 354 s each on 8 vCPUs (AMD EPYC).", "PBE0-D3(BJ) relaxations and vibrations, in the DFT code (3 atoms): 11 s on 4 vCPUs (AMD EPYC).", "single points in four functionals, with PBE0's charges and bond orders, in the DFT code (3 atoms): 13 s on 4 vCPUs (AMD EPYC).", "PBE0 single points without and with spin–orbit coupling, in the DFT code, 2 runs (21 to 24 atoms): 31 to 125 s each on 8 vCPUs (AMD EPYC).", "CCSD(T) in a triple-zeta basis, and MP2 in a quadruple-zeta one, in the DFT code, 2 runs (21 to 24 atoms): 24 to 80 s each on one H200.", "PBE0 single points without and with spin–orbit coupling, in the DFT code (3 atoms): 6 s on 4 vCPUs (AMD EPYC).", "CCSD(T) in a triple-zeta basis, and MP2 in a quadruple-zeta one, in the DFT code (3 atoms): 6 s on 4 vCPUs (AMD EPYC).", "PBE0-D3(BJ) single points of the two unrelaxed fragments, in the DFT code (21 atoms): 19 s on 8 vCPUs (AMD EPYC)."]}